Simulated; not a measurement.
{"formula": "NiPd3Te2", "space_group": "Ibam", "property": "orbital make-up of the electronic states", "method": {"name": "r²SCAN, with Löwdin's projections of the states", "program": "our DFT code", "known_error": "In our tests on 61 crystals, our DFT code and VASP agreed within 0.05 eV on a centre and 1 point on a share nine times in ten, but another choice of orbitals often changes a share by 10 to 60% of itself, and typically moves a centre by 0.1 eV, or by 0.3 for an early metal's d and 0.7 for a metal's p."}, "notes": ["Our DFT code projects the states on free atoms' orbitals, made orthogonal by Löwdin's method, and our own script averages over energy, so counts and shares are approximate.", "A shell's centre is the mean energy of the middle 80% of its filled states, over all its element's atoms, and its marks are the means around their 10% and 90% points. Its count includes its share of the bonds, so a formally empty shell has one too.", "Energies are from the Fermi level, and states are counted down to −12 eV, or −17 for Te 5s and Te 5p. A shell may have gaps between its marks, so its centre is a mean and needn't be a level. Weight in a distant band can pull a mark far out, and the centre too.", "Densities of states are of both spins, and are converged to about 5%, except beside narrow peaks and in dips. Those at the Fermi level are averaged over about 0.1 eV, so beside a steep edge they take in its tail.", "The rest of the states lies in shells that aren't named, such as most elements' outer s, or in no orbital, as between the atoms. Most metals' empty p shells aren't projected on, so their neighbours' counts and shares take in part of that weight.", "These states are calculated without spin–orbit coupling, which would split Te 5p."], "values": {"filled_shells": {"Ni 3d": {"electrons_per_atom": 8.9, "centre_eV": -1.71, "lower_mark_eV": -3.7, "upper_mark_eV": -0.6}, "Pd 4d": {"electrons_per_atom": 9.3, "centre_eV": -2.8, "lower_mark_eV": -5.0, "upper_mark_eV": -1.1}, "Te 5s": {"electrons_per_atom": 1.8, "centre_eV": -12.37, "lower_mark_eV": -13.2, "upper_mark_eV": -5.6}, "Te 5p": {"electrons_per_atom": 4.1, "centre_eV": -4.59, "lower_mark_eV": -6.5, "upper_mark_eV": -0.8}}, "states_at_the_fermi_level_per_eV_per_atom": 0.67, "mean_states_per_eV_per_atom_in_ranges_from_the_fermi_level": {"−1.5 to 0 eV": 1.25, "−0.3 to 0 eV": 0.82, "0 to 0.3 eV": 0.53, "0 to 1.5 eV": 0.42}, "shares_at_the_fermi_level_percent": {"Pd 4d": 33, "Te 5p": 30, "Ni 3d": 25, "Te 5s": 3, "the rest": 9}, "states_at_the_fermi_level_per_eV_per_atom_of_its_element": {"Ni 3d": 0.99, "Pd 4d": 0.44, "Te 5s": 0.065, "Te 5p": 0.6}}, "structure": {"cell": {"a": 6.116, "b": 12.403, "c": 5.71}, "sites": [["Ni", "4a", 0, 0, 0.25], ["Pd", "4b", 0.5, 0, 0.25], ["Pd", "8j", 0.2171, 0.145, 0], ["Te", "8j", 0.2304, 0.8643, 0]], "relaxed_in": "r²SCAN", "starting_structure": "a calculated one from the Alexandria database"}, "ground_state": {"method": "r²SCAN", "program": "our DFT code", "energy_above_hull_meV_per_atom": 115, "magnetic_order": "none"}, "notes_on_the_results": {"notes": ["Within 1.5 eV of the Fermi level the density of states, per eV and atom and averaged over about 0.1 eV, is highest (2.35) at −1.25 eV. It stays above half of that from −2.03 to −0.88 eV, which reaches beyond those 1.5 eV. Within 1.5 eV of the Fermi level it is lowest (0.18) at the upper end of that range."]}, "run_times": {"this_property": ["Our DFT code, r²SCAN single point with density of states (12 atoms, 7×7×7 k-mesh, 13×13×13 k-mesh for the density of states): 79 s on 16 vCPUs (Intel Xeon)."]}}